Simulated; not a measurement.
{"formula": "La4AuAsTe2", "space_group": "P2/m", "property": "magnetic ground state among collinear orders", "method": {"name": "r²SCAN+rVV10", "program": "dft", "known_error": "On metals with no moment on V to Ni or in an f shell in our tests, it told rightly whether a magnet has a net moment or is an antiferromagnet in 4 of 7, gave moments to 7 of 18 that have no magnetic order, and made weak magnets' moments several times too large. Its competing phases and elements may have used any of our builds. Put on one zero, their energies agreed within 0.13 meV per atom in nine of ten, but about one magnetic run in fifty ended in another state."}, "notes": ["The moments are spins alone, and a site's is that within a sphere whose radius is about 0.4 of its atom's shortest bond.", "A label such as La2 counts that element's sites, in the structure's order.", "The values with spin–orbit coupling rest on a further run, with no atom moved and the spins started along c. All the others leave it out.", "The polarisation is averaged over about 0.1 eV."], "caution": "Some of these results are doubtful; see the notes after them.", "structure": {"cell": {"a": 7.802, "b": 4.388, "c": 7.841, "beta": 108.91}, "sites": [["La", "2m", 0.2637, 0, 0.7706], ["La", "2n", 0.2435, 0.5, 0.2279], ["Au", "1a", 0, 0, 0], ["As", "1e", 0.5, 0.5, 0], ["Te", "1f", 0, 0.5, 0.5], ["Te", "1g", 0.5, 0, 0.5]], "relaxed_in": "r²SCAN+rVV10", "starting_structure": "a calculated one from the Alexandria database"}, "values": {"magnetic_order": "ferromagnetic", "kind_of_order_is_decided_in_this_method": false, "net_moment_μB_per_formula_unit": 0.59, "magnetisation_T": 0.027, "site_moments_μB": {"La2": 0.05, "Au": 0.04}, "spin_polarisation_at_fermi_level_percent": 3, "with_spin_orbit": {"net_spin_moment_μB_per_formula_unit": 0.21}, "without_it_on_the_same_k_points": {"net_spin_moment_μB_per_formula_unit": 0.9}, "list_of_orders": [{"order": "parallel spins", "energy_meV_per_magnetic_atom": -1.0}, {"order": "no moments", "energy_meV_per_magnetic_atom": 0}]}, "ground_state": {"method": "r²SCAN+rVV10", "program": "dft", "energy_above_hull_meV_per_atom": 57}, "notes_on_the_results": {"notes": ["By their coarse meshes of k-points, the list's energies can be several meV off.", "The magnetic order is undecided, since the lowest states are too close to rank with confidence. One of them has no moments, and the values are for another. The pairs that Te bridges at over 140° are La–Te–La at 6.46 to 6.57 Å (180°). DFT often gives a metal weak moments that the real one lacks, so this one's may not be real.", "No state is clearly lower than this one, of those found from eight collinear starts. The list's distances and energies, per La or Au atom, are from rougher runs with fewer k-points, on the structure relaxed from parallel spins. With the two compared states relaxed and with the full k-points, the best other state lies 0.7 meV per La or Au atom higher. One rougher run, whose opposed spins are slight within the atomic spheres, ended 0.7 meV per La or Au atom below parallel spins, and isn't counted among the other states.", "Its states at the Fermi level have no value with spin–orbit coupling, since the ground state and the further runs with it and without it don't all have the same net moment, which may or may not be the coupling's doing."]}}